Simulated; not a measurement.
{"formula": "La6Zn2Al", "space_group": "Immm", "property": "orbital make-up of the electronic states", "method": {"name": "r²SCAN, with Löwdin's projections of the states", "program": "our DFT code", "known_error": "In our tests on 61 crystals, our DFT code and VASP agreed within 0.05 eV on a centre and 1 point on a share nine times in ten, but another choice of orbitals often changes a share by 10 to 60% of itself, and typically moves a centre by 0.1 eV, or by 0.3 for an early metal's d and 0.7 for a metal's p."}, "notes": ["Our DFT code projects the states on free atoms' orbitals, made orthogonal by Löwdin's method, and our own script averages over energy, so counts and shares are approximate.", "A shell's centre is the mean energy of the middle 80% of its filled states, over all its element's atoms, and its marks are the means around their 10% and 90% points. Its count includes its share of the bonds, so a formally empty shell has one too.", "In our tests against measurement (in arXiv:1505.05245 and arXiv:2007.11150), r²SCAN put the d states of Zn and Cd 1.6 to 3.2 eV too high.", "Energies are from the Fermi level, and states are counted down to −12 eV, or −17 for La 5d, Zn 3d and Al 3p. A shell may have gaps between its marks, so its centre is a mean and needn't be a level. Weight in a distant band can pull a mark far out, and the centre too.", "Densities of states are of both spins, and are converged to about 5%, except beside narrow peaks and in dips. Those at the Fermi level are averaged over about 0.1 eV, so beside a steep edge they take in its tail.", "The rest of the states lies in shells that aren't named, such as most elements' outer s, or in no orbital, as between the atoms. Most metals' empty p shells aren't projected on, so their neighbours' counts and shares take in part of that weight.", "The d shell of La is wide enough to take in part of the neighbours' states, so its weight in the filled states and at the Fermi level can be too high.", "The f shell of La is empty in the free atom, so its count is mixed in from other states, and its weight in the filled states and at the Fermi level depends much on the projection."], "values": {"filled_shells": {"La 5d": {"electrons_per_atom": 2.4, "centre_eV": -1.15, "lower_mark_eV": -3.5, "upper_mark_eV": -0.2}, "La 4f": {"electrons_per_atom": 0.1, "centre_eV": -0.75, "lower_mark_eV": -2.8, "upper_mark_eV": -0.1}, "Zn 3d": {"electrons_per_atom": 9.9, "centre_eV": -7.21, "lower_mark_eV": -7.4, "upper_mark_eV": -7.0}, "Al 3p": {"electrons_per_atom": 2.1, "centre_eV": -1.33, "lower_mark_eV": -2.1, "upper_mark_eV": -0.4}}, "states_at_the_fermi_level_per_eV_per_atom": 1.29, "mean_states_per_eV_per_atom_in_ranges_from_the_fermi_level": {"−1.5 to 0 eV": 1.02, "−0.3 to 0 eV": 1.17, "0 to 0.3 eV": 1.32, "0 to 1.5 eV": 1.42}, "shares_at_the_fermi_level_percent": {"La 5d": 71, "La 4f": 7, "Al 3p": 6, "the rest": 16}, "states_at_the_fermi_level_per_eV_per_atom_of_its_element": {"La 5d": 1.36, "La 4f": 0.14, "Zn 3d": 0.017, "Al 3p": 0.65}}, "structure": {"cell": {"a": 10.217, "b": 10.368, "c": 10.516}, "sites": [["La", "8l", 0, 0.3008, 0.2445], ["La", "8m", 0.2224, 0, 0.1798], ["La", "8n", 0.268, 0.3188, 0], ["Zn", "4g", 0, 0.1307, 0], ["Zn", "4i", 0, 0, 0.378], ["Al", "2b", 0, 0.5, 0.5], ["Al", "2d", 0.5, 0, 0.5]], "relaxed_in": "r²SCAN", "starting_structure": "a calculated one from the Alexandria database"}, "ground_state": {"method": "r²SCAN", "program": "our DFT code", "energy_above_hull_meV_per_atom": 67, "magnetic_order": "none"}, "notes_on_the_results": {"notes": ["Within 1.5 eV of the Fermi level the density of states, per eV and atom and averaged over about 0.1 eV, is highest (1.92) at the upper end of that range. Within 1.5 eV of the Fermi level it is lowest (0.82) at the lower end of that range."]}, "run_times": {"this_property": ["Our DFT code, r²SCAN single point with density of states (18 atoms, 5×5×5 k-mesh, 9×9×9 k-mesh for the density of states): 86 s on 16 vCPUs (AMD EPYC)."]}}